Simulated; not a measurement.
{"material": "amorphous Hf₅₅Y₃₃Mg₁₂ oxide", "family": "amorphous high-κ oxides", "design": {"base": "Hf", "second": "Y", "second_percent": 33, "third": "Mg", "third_percent": 12, "fourth": null, "fourth_percent": 0, "nitrogen": 0}, "nominal_atomic_percent": {"Hf": 20.26, "Mg": 4.42, "O": 63.17, "Y": 12.15}, "method": "One cell of this glass, which learned potentials quenched from the melt and DFT then relaxed. One cell's values scatter about the glass's. Springs kept the hot anions from pairing. So fast a quench leaves more disorder than a real glass has, and the composition may really crystallise or unmix. VASP then calculated the cells in r²SCAN+rVV10 at one k-point, without spin. A cell counts as relaxed if no force is over 0.15 eV/Å. A learned potential proposes how the ions follow a strain or a field, and directions in which it slides are pinned. That can leave one cell's modulus a fifth too high. The moduli are Voigt's averages, an upper bound. Neighbours are counted within 1.32 times the cation's usual distance to its three nearest anions, and their means are over the cations. The mean bond length averages each kind of bond's median. The formation energy is from the elements' crystals and molecules, whose runs had their own cutoff and k-meshes, with no correction. The electrons' responses are plain r²SCAN's. The spectrum is of independent electrons on a finer mesh, with the empty bands raised by HSE06's shift. Tauc's line is fitted where α is 30,000 to 200,000 per cm, and no gap is given where it ends well below the cells' lowest transitions. The index is at 633 nm, from ε∞ in a finite field, with that spectrum's dispersion.", "check_against_measurements": {"summary": "Against measurements on dense films and bulk glasses of oxides and oxynitrides, this method's mean error, and its root-mean-square error in a change, were: density 1% low and 5% (45 cases); Young's modulus 18% low and 21% (29 cases); index 1% high and 3% (34 cases); dielectric constant κ 3% low and 37% (76 cases); Tauc gap 13% low and 23% (31 cases, and 1 with no value). Over amorphous materials of all sorts, they were 1% high and 2% for 50 bond lengths, and 1% high and 13% for 53 coordination numbers. No formation energy or thermal conductivity was compared.", "properties": {"density": {"bar": "met", "least_change_taken_as_resolved": "12%"}, "Young's modulus": {"bar": "missed, with an error in a change of 21% (23% among films), against a bar of 11% and 64% for predicting no change", "least_change_taken_as_resolved": "26%"}, "refractive index": {"bar": "missed, with an error in a change of 4.1% among films, against a bar of 3.5% and 19% for predicting no change", "least_change_taken_as_resolved": "7%"}, "dielectric constant κ": {"bar": "missed, with an error in a change of 37% (45% among films), against a bar of 15% and 90% for predicting no change", "least_change_taken_as_resolved": "57%"}, "Tauc gap": {"bar": "missed, with an error in a change of 23%, against a bar of 9% and 39% for predicting no change", "least_change_taken_as_resolved": "26%"}, "mean bond length": {"bar": "missed, with an error in a change of 2.7% among films, against a bar of 2% and 22% for predicting no change", "least_change_taken_as_resolved": "4%"}, "mean coordination number": {"bar": "missed, with an error in a change of 13% (15% among films), against a bar of 10% and 69% for predicting no change", "least_change_taken_as_resolved": "17%"}}}, "atoms_in_the_cell": {"Hf": 20, "Mg": 5, "O": 63, "Y": 12}, "density_g_per_cm3": 7.82, "youngs_modulus_gpa": 162.449, "mean_coordination": 6.459, "mean_bond_length_angstrom": 2.179, "formation_energy_ev_per_atom": -3.721, "static_dielectric_constant": 21.093, "refractive_index": 2.059, "tauc_gap_ev": 5.476, "bulk_modulus_gpa": 152.511, "shear_modulus_gpa": 61.419, "electronic_dielectric_constant": 4.122, "hse06_gap_between_levels_at_gamma_ev": 5.515, "failures": [], "structure_from_the_learned_potential": {"cubic_cell_side_angstrom": 10.719, "positions_angstrom": {"Hf": [[5.084, 6.831, 4.683], [6.906, 3.711, 5.083], [10.5, 2.583, 6.245], [7.444, 5.442, 1.862], [1.323, 5.709, 0.941], [3.314, 5.918, 8.937], [3.689, 3.135, 10.641], [8.959, 4.174, 9.52], [1.583, 5.657, 4.167], [4.435, 4.214, 2.727], [4.679, 0.013, 10.507], [6.842, 9.397, 5.594], [7.026, 6.109, 7.379], [8.966, 6.995, 4.804], [9.768, 3.312, 1.901], [4.774, 0.76, 3.904], [9.288, 7.527, 9.305], [8.855, 0.128, 10.686], [1.733, 0.428, 1.376], [5.271, 8.628, 8.313]], "Mg": [[5.713, 3.159, 8.399], [6.443, 6.962, 10.291], [4.026, 7.353, 1.302], [1.991, 7.55, 6.655], [0.156, 5.548, 7.282]], "O": [[0.115, 7.331, 0.063], [5.681, 7.674, 6.458], [3.222, 4.369, 4.351], [0.647, 9.89, 2.536], [6.839, 7.844, 4.155], [1.247, 7.12, 2.714], [2.286, 4.549, 10.297], [8.509, 9.478, 1.505], [9.639, 8.778, 4.168], [10.466, 4.433, 0.294], [9.199, 9.552, 9.127], [0.155, 6.48, 5.423], [3.542, 1.816, 5.205], [5.256, 6.38, 8.824], [8.556, 2.749, 5.834], [5.744, 2.621, 3.569], [4.18, 10.37, 8.595], [10.035, 1.018, 7.411], [2.851, 0.35, 3.2], [5.162, 0.357, 1.839], [2.715, 6.984, 10.583], [2.988, 9.701, 0.597], [8.962, 1.978, 9.633], [9.116, 5.867, 8.175], [8.347, 7.976, 6.427], [6.501, 10.069, 7.474], [2.668, 1.44, 10.385], [8.051, 3.793, 0.694], [5.28, 2.018, 10.014], [6.043, 6.855, 1.418], [0.304, 7.7, 8.044], [1.007, 3.969, 5.381], [7.269, 7.707, 8.724], [0.686, 4.521, 2.697], [4.698, 10.038, 5.322], [4.395, 8.176, 3.069], [6.111, 2.467, 6.609], [8.253, 3.864, 3.2], [3.01, 6.994, 4.984], [7.964, 5.407, 5.666], [1.858, 2.121, 7.236], [3.3, 2.729, 1.945], [8.862, 6.486, 2.775], [8.265, 6.24, 10.705], [1.341, 10.353, 8.199], [5.341, 8.744, 10.425], [6.794, 10.571, 3.813], [3.182, 5.621, 2.034], [2.165, 5.59, 7.337], [0.284, 10.717, 10.714], [5.401, 4.055, 0.956], [4.001, 3.934, 8.627], [5.47, 5.097, 6.089], [8.48, 10.592, 5.778], [3.257, 7.939, 8.126], [0.612, 2.013, 1.948], [7.184, 4.343, 8.531], [6.869, 0.227, 10.626], [5.989, 5.295, 3.556], [8.768, 1.441, 1.769], [1.622, 9.329, 5.772], [10.438, 3.685, 8.097], [0.116, 1.392, 4.65]], "Y": [[10.315, 9.591, 6.847], [0.692, 1.596, 9.054], [3.238, 3.687, 6.493], [6.655, 2.096, 1.298], [1.677, 8.837, 9.66], [10.134, 8.168, 2.015], [6.397, 9.062, 2.166], [1.849, 2.446, 3.762], [7.808, 1.175, 7.419], [9.274, 0.17, 3.645], [2.947, 0.164, 6.77], [2.349, 8.941, 3.757]]}}, "structure_relaxed_by_dft": {"cubic_cell_side_angstrom": 10.698, "positions_angstrom": {"Hf": [[5.075, 6.825, 4.672], [6.894, 3.696, 5.073], [10.486, 2.582, 6.243], [7.417, 5.421, 1.849], [1.314, 5.706, 0.942], [3.303, 5.902, 8.917], [3.692, 3.136, 10.634], [8.942, 4.173, 9.499], [1.58, 5.651, 4.17], [4.426, 4.214, 2.73], [4.661, 0.014, 10.486], [6.834, 9.383, 5.582], [7.011, 6.092, 7.367], [8.936, 6.978, 4.793], [9.762, 3.313, 1.895], [4.768, 0.76, 3.891], [9.266, 7.52, 9.274], [8.845, 0.128, 10.663], [1.735, 0.418, 1.381], [5.262, 8.611, 8.293]], "Mg": [[5.704, 3.147, 8.392], [6.42, 6.947, 10.271], [4.01, 7.354, 1.296], [1.983, 7.535, 6.647], [0.157, 5.539, 7.261]], "O": [[0.101, 7.31, 0.059], [5.668, 7.657, 6.451], [3.216, 4.367, 4.347], [0.625, 9.876, 2.539], [6.83, 7.828, 4.147], [1.241, 7.106, 2.7], [2.288, 4.537, 10.286], [8.486, 9.452, 1.483], [9.606, 8.761, 4.16], [10.456, 4.427, 0.287], [9.182, 9.541, 9.094], [0.146, 6.473, 5.409], [3.529, 1.814, 5.178], [5.245, 6.354, 8.808], [8.538, 2.751, 5.828], [5.734, 2.615, 3.562], [4.165, 10.345, 8.576], [10.017, 1.019, 7.407], [2.84, 0.349, 3.189], [5.142, 0.364, 1.83], [2.697, 6.969, 10.562], [2.983, 9.655, 0.619], [8.953, 1.981, 9.621], [9.1, 5.857, 8.153], [8.324, 7.961, 6.419], [6.487, 10.054, 7.463], [2.686, 1.421, 10.381], [8.045, 3.785, 0.689], [5.28, 2.016, 10.005], [6.022, 6.842, 1.419], [0.306, 7.684, 8.025], [1.0, 3.97, 5.37], [7.249, 7.694, 8.707], [0.691, 4.504, 2.695], [4.686, 10.011, 5.311], [4.391, 8.164, 3.069], [6.081, 2.448, 6.596], [8.226, 3.838, 3.19], [3.001, 6.984, 4.976], [7.947, 5.393, 5.656], [1.851, 2.123, 7.216], [3.305, 2.722, 1.95], [8.839, 6.461, 2.772], [8.24, 6.228, 10.685], [1.342, 10.343, 8.18], [5.334, 8.73, 10.413], [6.784, 10.557, 3.8], [3.179, 5.618, 2.037], [2.158, 5.574, 7.318], [0.29, 10.681, 10.689], [5.405, 4.062, 0.957], [3.99, 3.919, 8.617], [5.458, 5.081, 6.079], [8.463, 10.583, 5.765], [3.253, 7.917, 8.117], [0.618, 2.011, 1.924], [7.172, 4.326, 8.511], [6.856, 0.227, 10.594], [5.986, 5.287, 3.553], [8.762, 1.433, 1.75], [1.617, 9.312, 5.756], [10.42, 3.684, 8.085], [0.12, 1.389, 4.643]], "Y": [[10.298, 9.58, 6.825], [0.704, 1.599, 9.043], [3.25, 3.673, 6.48], [6.652, 2.086, 1.295], [1.665, 8.823, 9.643], [10.1, 8.144, 2.014], [6.381, 9.044, 2.152], [1.843, 2.45, 3.751], [7.794, 1.17, 7.423], [9.264, 0.172, 3.637], [2.943, 0.163, 6.747], [2.344, 8.921, 3.743]]}}, "run_times": ["melt and quench on the learned potential PET-MAD-S 1.6 (with VASP's single points, to correct its pressure), 6 runs (98 to 100 atoms): 3,654 to 7,067 s each on 4 vCPUs (Intel Xeon).", "r²SCAN+rVV10 relaxation in VASP, 6 runs (98 to 100 atoms): 293 to 1,180 s each on 16 vCPUs (AMD EPYC, Intel Xeon).", "r²SCAN response to a field in VASP, 4 runs (98 to 100 atoms): 2,061 to 2,337 s each on 16 vCPUs (AMD EPYC).", "r²SCAN+rVV10 force constants in VASP, 4 runs (98 to 100 atoms): 580 to 1,168 s each on 16 vCPUs (AMD EPYC, Intel Xeon).", "r²SCAN+rVV10 elastic constants in VASP, 6 runs (98 to 100 atoms): 1,089 to 1,290 s each on 16 vCPUs (AMD EPYC, Intel Xeon).", "HSE06 levels in VASP, 4 runs (98 to 100 atoms): 182 to 310 s each on 16 vCPUs (AMD EPYC, Intel Xeon).", "r²SCAN optical spectrum in VASP, 4 runs (98 to 100 atoms): 737 to 1,027 s each on 16 vCPUs (AMD EPYC, Intel Xeon)."]}